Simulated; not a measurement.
{"material": "amorphous B₀.₆Sc₀.₄O₁.₅ on 4H-SiC", "family": "amorphous insulators on GaN and silicon carbide", "design": {"channel": "4H-SiC", "host": "B", "guest": "Sc", "share": 0.4, "nitrogen": 0}, "what": "one periodic stack of amorphous B₀.₆Sc₀.₄O₁.₅ and 4H-SiC(0001), with two interfaces", "formula": "Sc18B26C120H24O78Si120", "method": "Quenched from the melt with the learned potential PET-MAD, and partly relaxed in r²SCAN with the channel's inner planes held. The barriers use this stack's line-up, HSE06 edges for the channel, and dielectric-dependent PBE0 edges for the vibrating glass. The channel is two mirrored halves, whose backs are capped with hydrogen and face each other across a gap.", "check_against_measurements": {"summary": "Barriers for holes were compared with 18 photoemission values from three groups, mostly of simple oxides on GaN. A change of insulator within one group's values was 0.63 eV off, against 1.03 eV for predicting no change, but among the metal oxides alone it was hardly better than predicting no change. Barriers for electrons failed the same check (1.6 eV off, no better than no change), and oxynitrides, the interface's own dipole and the other properties are unchecked.", "properties": {"barrier for holes": {"bar": "missed, with an error in a change of 0.63 eV, where 0.5 was allowed and predicting no change gives 1.03", "least_change_taken_as_resolved": "0.65 eV"}}, "failed": {"barrier for electrons": "an error in a change of 1.63 eV, against a bar of 0.50 and 1.60 for predicting no change"}}, "known_limit": "Against 12 measured cases on GaN and SiC, ten of this method's conduction edges were within about 0.8 eV, as often high as low. MgO's was about 3 eV too low, and that of an oxide of Al and Ti 1.5 eV too high. So a change in the barrier for electrons between insulators was no better than predicting none.", "caveats": ["By our own rule, a cell is partly crystallised if its cations' strongest Bragg peak is over half a perfect crystal's. Glassy ones have 0.15 to 0.4 of it, and some lie between.", "The hybrid's gaps of these glasses can miss those of real films by about 2 eV either way. Silica's is 9.9 eV against a measured 8.9 (Afanas'ev and Stesmans, 2000), and MgO's barriers on GaN are 2.3 eV for holes and 0.1 for electrons, against a measured 1.2 and 2.8 (Supardan and colleagues, 2019)."], "quench_ps": 13.8, "partly_crystallised": false, "strongest_bragg_peak_of_the_cations": 0.18, "barriers_ev": {"electrons": 2.103, "holes": 2.52}, "r2scan_gap_at_one_k_point_ev": 2.926, "largest_force_left_ev_angstrom": 0.326, "structure_from_learned_potential": {"lattice_angstrom": [[9.228, 5.328, 0.0], [-9.228, 5.328, 0.0], [0.0, 0.0, 46.824]], "sites_fractional": [["Si", 0.9956, 0.4994, 0.5855], ["Si", 0.1626, 0.8311, 0.5818], ["Si", 0.0032, 0.0016, 0.5858], ["Si", 0.1668, 0.34, 0.5847], ["Si", 0.3266, 0.675, 0.5847], ["Si", 0.3349, 0.1633, 0.5875], ["Si", 0.5092, 0.5094, 0.586], ["Si", 0.6652, 0.8372, 0.5839], ["Si", 0.5067, 0.9986, 0.5863], ["Si", 0.667, 0.3353, 0.5867], ["Si", 0.8317, 0.6679, 0.5834], ["Si", 0.8365, 0.1697, 0.5864], ["C", 0.1606, 0.6643, 0.57], ["C", 0.3368, 0.9992, 0.5725], ["C", 0.1703, 0.1705, 0.5732], ["C", 0.3373, 0.5077, 0.574], ["C", 0.4982, 0.8335, 0.5708], ["C", 0.4991, 0.3351, 0.5736], ["C", 0.668, 0.672, 0.5706], ["C", 0.8359, 0.0026, 0.5725], ["C", 0.6682, 0.1685, 0.573], ["C", 0.8302, 0.5001, 0.5715], ["C", 0.9988, 0.8353, 0.5711], ["C", 0.9996, 0.3346, 0.5713], ["Si", 0.1654, 0.6657, 0.5306], ["Si", 0.335, 0.0005, 0.5317], ["Si", 0.1674, 0.1674, 0.5321], ["Si", 0.3345, 0.5017, 0.5321], ["Si", 0.4993, 0.8334, 0.5311], ["Si", 0.4997, 0.3335, 0.5323], ["Si", 0.6665, 0.6674, 0.5309], ["Si", 0.8341, 0.0008, 0.5318], ["Si", 0.6669, 0.167, 0.5321], ["Si", 0.8325, 0.4994, 0.5315], ["Si", 0.9994, 0.8337, 0.5309], ["Si", 0.9994, 0.3332, 0.5315], ["C", 0.1667, 0.5, 0.5182], ["C", 0.3333, 0.8333, 0.5182], ["C", 0.1667, 1.0, 0.5182], ["C", 0.3333, 0.3333, 0.5182], ["C", 0.5, 0.6667, 0.5182], ["C", 0.5, 0.1667, 0.5182], ["C", 0.6667, 0.5, 0.5182], ["C", 0.8333, 0.8333, 0.5182], ["C", 0.6667, 1.0, 0.5182], ["C", 0.8333, 0.3333, 0.5182], ["C", 0.0, 0.6667, 0.5182], ["C", 0.0, 0.1667, 0.5182], ["Si", 0.1667, 0.5, 0.4777], ["Si", 0.3333, 0.8333, 0.4777], ["Si", 0.1667, 1.0, 0.4777], ["Si", 0.3333, 0.3333, 0.4777], ["Si", 0.5, 0.6667, 0.4777], ["Si", 0.5, 0.1667, 0.4777], ["Si", 0.6667, 0.5, 0.4777], ["Si", 0.8333, 0.8333, 0.4777], ["Si", 0.6667, 1.0, 0.4777], ["Si", 0.8333, 0.3333, 0.4777], ["Si", 0.0, 0.6667, 0.4777], ["Si", 0.0, 0.1667, 0.4777], ["C", 0.1667, 0.6667, 0.4642], ["C", 0.3333, 0.0, 0.4642], ["C", 0.1667, 0.1667, 0.4642], ["C", 0.3333, 0.5, 0.4642], ["C", 0.5, 0.8333, 0.4642], ["C", 0.5, 0.3333, 0.4642], ["C", 0.6667, 0.6667, 0.4642], ["C", 0.8333, 0.0, 0.4642], ["C", 0.6667, 0.1667, 0.4642], ["C", 0.8333, 0.5, 0.4642], ["C", 0.0, 0.8333, 0.4642], ["C", 0.0, 0.3333, 0.4642], ["Si", 0.1667, 0.6667, 0.4239], ["Si", 0.3333, 0.0, 0.4239], ["Si", 0.1667, 0.1667, 0.4239], ["Si", 0.3333, 0.5, 0.4239], ["Si", 0.5, 0.8333, 0.4239], ["Si", 0.5, 0.3333, 0.4239], ["Si", 0.6667, 0.6667, 0.4239], ["Si", 0.8333, 0.0, 0.4239], ["Si", 0.6667, 0.1667, 0.4239], ["Si", 0.8333, 0.5, 0.4239], ["Si", 0.0, 0.8333, 0.4239], ["Si", 0.0, 0.3333, 0.4239], ["C", 1.0, 0.5, 0.4106], ["C", 0.1667, 0.8333, 0.4106], ["C", 0.0, 0.0, 0.4106], ["C", 0.1667, 0.3333, 0.4106], ["C", 0.3333, 0.6667, 0.4106], ["C", 0.3333, 0.1667, 0.4106], ["C", 0.5, 0.5, 0.4106], ["C", 0.6667, 0.8333, 0.4106], ["C", 0.5, 1.0, 0.4106], ["C", 0.6667, 0.3333, 0.4106], ["C", 0.8333, 0.6667, 0.4106], ["C", 0.8333, 0.1667, 0.4106], ["Si", 1.0, 0.5, 0.3702], ["Si", 0.1667, 0.8333, 0.3702], ["Si", 0.0, 0.0, 0.3702], ["Si", 0.1667, 0.3333, 0.3702], ["Si", 0.3333, 0.6667, 0.3702], ["Si", 0.3333, 0.1667, 0.3702], ["Si", 0.5, 0.5, 0.3702], ["Si", 0.6667, 0.8333, 0.3702], ["Si", 0.5, 1.0, 0.3702], ["Si", 0.6667, 0.3333, 0.3702], ["Si", 0.8333, 0.6667, 0.3702], ["Si", 0.8333, 0.1667, 0.3702], ["C", 0.1667, 0.6667, 0.3567], ["C", 0.3333, 0.0, 0.3567], ["C", 0.1667, 0.1667, 0.3567], ["C", 0.3333, 0.5, 0.3567], ["C", 0.5, 0.8333, 0.3567], ["C", 0.5, 0.3333, 0.3567], ["C", 0.6667, 0.6667, 0.3567], ["C", 0.8333, 0.0, 0.3567], ["C", 0.6667, 0.1667, 0.3567], ["C", 0.8333, 0.5, 0.3567], ["C", 0.0, 0.8333, 0.3567], ["C", 0.0, 0.3333, 0.3567], ["H", 0.1667, 0.6667, 0.3338], ["H", 0.3333, 0.0, 0.3338], ["H", 0.1667, 0.1667, 0.3338], ["H", 0.3333, 0.5, 0.3338], ["H", 0.5, 0.8333, 0.3338], ["H", 0.5, 0.3333, 0.3338], ["H", 0.6667, 0.6667, 0.3338], ["H", 0.8333, 0.0, 0.3338], ["H", 0.6667, 0.1667, 0.3338], ["H", 0.8333, 0.5, 0.3338], ["H", 0.0, 0.8333, 0.3338], ["H", 0.0, 0.3333, 0.3338], ["Si", 0.998, 0.5072, 0.9983], ["Si", 0.1697, 0.8357, 0.0009], ["Si", 0.9974, 0.9991, 0.0016], ["Si", 0.1735, 0.3397, 0.0005], ["Si", 0.34, 0.673, 0.0001], ["Si", 0.3239, 0.1581, 0.9969], ["Si", 0.4958, 0.4954, 0.0004], ["Si", 0.6607, 0.8315, 0.0001], ["Si", 0.5033, 0.0075, 0.0008], ["Si", 0.6649, 0.3292, 0.0003], ["Si", 0.8338, 0.6646, 0.0005], ["Si", 0.8394, 0.1647, 0.0001], ["C", 0.1684, 0.6667, 0.0128], ["C", 0.3349, 0.0022, 0.0138], ["C", 0.1646, 0.1677, 0.0132], ["C", 0.3358, 0.5044, 0.0143], ["C", 0.5008, 0.8389, 0.0142], ["C", 0.4954, 0.3276, 0.0123], ["C", 0.665, 0.6649, 0.0122], ["C", 0.8303, 0.9962, 0.0139], ["C", 0.6735, 0.1682, 0.0138], ["C", 0.8305, 0.4976, 0.0138], ["C", 0.9998, 0.8336, 0.0138], ["C", 0.0028, 0.3384, 0.0113], ["Si", 0.1671, 0.6664, 0.0534], ["Si", 0.3337, 0.0008, 0.0537], ["Si", 0.167, 0.167, 0.0536], ["Si", 0.3337, 0.5008, 0.0541], ["Si", 0.4999, 0.8345, 0.0541], ["Si", 0.4985, 0.3316, 0.0531], ["Si", 0.6663, 0.6662, 0.0534], ["Si", 0.8323, 0.9991, 0.0541], ["Si", 0.6682, 0.1669, 0.0539], ["Si", 0.8328, 0.4993, 0.0538], ["Si", 0.0, 0.8335, 0.054], ["Si", 0.0005, 0.3348, 0.0531], ["C", 0.1667, 0.5, 0.0671], ["C", 0.3333, 0.8333, 0.0671], ["C", 0.1667, 1.0, 0.0671], ["C", 0.3333, 0.3333, 0.0671], ["C", 0.5, 0.6667, 0.0671], ["C", 0.5, 0.1667, 0.0671], ["C", 0.6667, 0.5, 0.0671], ["C", 0.8333, 0.8333, 0.0671], ["C", 0.6667, 1.0, 0.0671], ["C", 0.8333, 0.3333, 0.0671], ["C", 0.0, 0.6667, 0.0671], ["C", 0.0, 0.1667, 0.0671], ["Si", 0.1667, 0.5, 0.1075], ["Si", 0.3333, 0.8333, 0.1075], ["Si", 0.1667, 1.0, 0.1075], ["Si", 0.3333, 0.3333, 0.1075], ["Si", 0.5, 0.6667, 0.1075], ["Si", 0.5, 0.1667, 0.1075], ["Si", 0.6667, 0.5, 0.1075], ["Si", 0.8333, 0.8333, 0.1075], ["Si", 0.6667, 1.0, 0.1075], ["Si", 0.8333, 0.3333, 0.1075], ["Si", 0.0, 0.6667, 0.1075], ["Si", 0.0, 0.1667, 0.1075], ["C", 0.1667, 0.6667, 0.121], ["C", 0.3333, 0.0, 0.121], ["C", 0.1667, 0.1667, 0.121], ["C", 0.3333, 0.5, 0.121], ["C", 0.5, 0.8333, 0.121], ["C", 0.5, 0.3333, 0.121], ["C", 0.6667, 0.6667, 0.121], ["C", 0.8333, 0.0, 0.121], ["C", 0.6667, 0.1667, 0.121], ["C", 0.8333, 0.5, 0.121], ["C", 0.0, 0.8333, 0.121], ["C", 0.0, 0.3333, 0.121], ["Si", 0.1667, 0.6667, 0.1613], ["Si", 0.3333, 0.0, 0.1613], ["Si", 0.1667, 0.1667, 0.1613], ["Si", 0.3333, 0.5, 0.1613], ["Si", 0.5, 0.8333, 0.1613], ["Si", 0.5, 0.3333, 0.1613], ["Si", 0.6667, 0.6667, 0.1613], ["Si", 0.8333, 0.0, 0.1613], ["Si", 0.6667, 0.1667, 0.1613], ["Si", 0.8333, 0.5, 0.1613], ["Si", 0.0, 0.8333, 0.1613], ["Si", 0.0, 0.3333, 0.1613], ["C", 1.0, 0.5, 0.1746], ["C", 0.1667, 0.8333, 0.1746], ["C", 0.0, 0.0, 0.1746], ["C", 0.1667, 0.3333, 0.1746], ["C", 0.3333, 0.6667, 0.1746], ["C", 0.3333, 0.1667, 0.1746], ["C", 0.5, 0.5, 0.1746], ["C", 0.6667, 0.8333, 0.1746], ["C", 0.5, 1.0, 0.1746], ["C", 0.6667, 0.3333, 0.1746], ["C", 0.8333, 0.6667, 0.1746], ["C", 0.8333, 0.1667, 0.1746], ["Si", 1.0, 0.5, 0.2151], ["Si", 0.1667, 0.8333, 0.2151], ["Si", 0.0, 0.0, 0.2151], ["Si", 0.1667, 0.3333, 0.2151], ["Si", 0.3333, 0.6667, 0.2151], ["Si", 0.3333, 0.1667, 0.2151], ["Si", 0.5, 0.5, 0.2151], ["Si", 0.6667, 0.8333, 0.2151], ["Si", 0.5, 1.0, 0.2151], ["Si", 0.6667, 0.3333, 0.2151], ["Si", 0.8333, 0.6667, 0.2151], ["Si", 0.8333, 0.1667, 0.2151], ["C", 0.1667, 0.6667, 0.2286], ["C", 0.3333, 0.0, 0.2286], ["C", 0.1667, 0.1667, 0.2286], ["C", 0.3333, 0.5, 0.2286], ["C", 0.5, 0.8333, 0.2286], ["C", 0.5, 0.3333, 0.2286], ["C", 0.6667, 0.6667, 0.2286], ["C", 0.8333, 0.0, 0.2286], ["C", 0.6667, 0.1667, 0.2286], ["C", 0.8333, 0.5, 0.2286], ["C", 0.0, 0.8333, 0.2286], ["C", 0.0, 0.3333, 0.2286], ["H", 0.1667, 0.6667, 0.2514], ["H", 0.3333, 0.0, 0.2514], ["H", 0.1667, 0.1667, 0.2514], ["H", 0.3333, 0.5, 0.2514], ["H", 0.5, 0.8333, 0.2514], ["H", 0.5, 0.3333, 0.2514], ["H", 0.6667, 0.6667, 0.2514], ["H", 0.8333, 0.0, 0.2514], ["H", 0.6667, 0.1667, 0.2514], ["H", 0.8333, 0.5, 0.2514], ["H", 0.0, 0.8333, 0.2514], ["H", 0.0, 0.3333, 0.2514], ["Sc", 0.919, 0.6964, 0.8858], ["O", 0.2535, 0.3175, 0.7046], ["O", 0.6597, 0.2445, 0.6748], ["Sc", 0.3676, 0.161, 0.7762], ["B", 0.4574, 0.7058, 0.7387], ["B", 0.6494, 0.5009, 0.7217], ["Sc", 0.1248, 0.3319, 0.903], ["O", 0.7003, 0.6783, 0.6598], ["O", 0.3223, 0.728, 0.8], ["O", 0.4796, 0.1144, 0.7468], ["Sc", 0.4992, 0.6039, 0.677], ["O", 0.6305, 0.3574, 0.8445], ["O", 0.9962, 0.7011, 0.9262], ["O", 0.5876, 0.535, 0.8221], ["Sc", 0.152, 0.967, 0.6532], ["O", 0.1653, 0.8367, 0.9669], ["O", 0.2898, 0.5114, 0.661], ["Sc", 0.4233, 0.911, 0.8247], ["O", 0.3065, 0.71, 0.6187], ["O", 0.8935, 0.5246, 0.6769], ["B", 0.6875, 0.9312, 0.7266], ["Sc", 0.8492, 0.3646, 0.6496], ["O", 0.8574, 0.4652, 0.8905], ["B", 0.364, 0.6315, 0.7894], ["O", 0.2594, 0.302, 0.8794], ["O", 0.5104, 0.8101, 0.6601], ["B", 0.5828, 0.1721, 0.9513], ["B", 0.2386, 0.8714, 0.8785], ["O", 0.4957, 0.3541, 0.8981], ["O", 0.1773, 0.0446, 0.7542], ["B", 0.7423, 0.093, 0.8265], ["O", 0.3278, 0.9851, 0.7998], ["O", 0.6401, 0.388, 0.7317], ["B", 0.0506, 0.9036, 0.7526], ["O", 0.5255, 0.9773, 0.6213], ["B", 0.5048, 0.7808, 0.951], ["O", 0.6581, 0.6175, 0.7134], ["O", 0.289, 0.8634, 0.6561], ["O", 0.4127, 0.3461, 0.7913], ["O", 0.3291, 0.4099, 0.923], ["O", 0.2195, 0.264, 0.6547], ["Sc", 0.3541, 0.7978, 0.69], ["Sc", 0.5028, 0.2429, 0.6529], ["O", 0.1092, 0.7979, 0.8664], ["O", 0.2929, 0.1313, 0.963], ["O", 0.9841, 0.4958, 0.6195], ["O", 0.155, 0.8214, 0.6171], ["B", 0.9153, 0.0039, 0.9022], ["O", 0.0181, 0.0037, 0.6207], ["O", 0.0141, 0.2024, 0.7293], ["O", 0.6311, 0.021, 0.8113], ["O", 0.9636, 0.8915, 0.7303], ["O", 0.849, 0.6583, 0.966], ["B", 0.5576, 0.8752, 0.6344], ["B", 0.2317, 0.3917, 0.6449], ["O", 0.1356, 0.6273, 0.6941], ["B", 0.9411, 0.0931, 0.9523], ["O", 0.0987, 0.499, 0.8968], ["O", 0.3908, 0.5502, 0.8071], ["O", 0.9845, 0.3008, 0.6706], ["B", 0.9557, 0.4207, 0.8914], ["B", 0.0206, 0.643, 0.6832], ["Sc", 0.9859, 0.1444, 0.6472], ["O", 0.7494, 0.0791, 0.7352], ["O", 0.4626, 0.3866, 0.674], ["B", 0.4251, 0.9922, 0.7303], ["O", 0.8534, 0.1587, 0.8419], ["B", 0.8044, 0.1356, 0.8752], ["O", 0.729, 0.8936, 0.7032], ["B", 0.8875, 0.1999, 0.7305], ["B", 0.9509, 0.6334, 0.9515], ["O", 0.6369, 0.8269, 0.9654], ["B", 0.4647, 0.4709, 0.8065], ["Sc", 0.1113, 0.4117, 0.7012], ["O", 0.2027, 0.3559, 0.9654], ["O", 0.58, 0.1674, 0.9227], ["Sc", 0.4924, 0.9707, 0.9033], ["O", 0.6648, 0.3325, 0.6217], ["O", 0.8453, 0.1727, 0.6214], ["O", 0.6586, 0.1086, 0.8755], ["O", 0.4973, 0.0018, 0.7057], ["O", 0.5189, 0.0385, 0.9659], ["O", 0.3061, 0.8587, 0.7355], ["O", 0.5495, 0.5406, 0.621], ["B", 0.2539, 0.7923, 0.631], ["O", 0.6489, 0.841, 0.6189], ["O", 0.4684, 0.4786, 0.9655], ["Sc", 0.6451, 0.3117, 0.8843], ["O", 0.0329, 0.7803, 0.6796], ["O", 0.9861, 0.0059, 0.9657], ["O", 0.9589, 0.9066, 0.904], ["O", 0.3392, 0.1398, 0.6221], ["O", 0.2948, 0.1309, 0.6829], ["O", 0.8146, 0.6692, 0.6181], ["Sc", 0.6651, 0.2208, 0.7159], ["Sc", 0.8515, 0.8057, 0.6926], ["O", 0.5787, 0.8351, 0.7452], ["O", 0.7534, 0.6059, 0.8599], ["O", 0.868, 0.1527, 0.9651], ["O", 0.9883, 0.535, 0.9638], ["O", 0.3665, 0.891, 0.8649], ["O", 0.8232, 0.0152, 0.8841], ["O", 0.3737, 0.692, 0.9655], ["O", 0.4122, 0.6602, 0.7112], ["O", 0.2754, 0.9405, 0.9051], ["O", 0.9816, 0.1221, 0.9238], ["B", 0.6592, 0.4974, 0.8423], ["O", 0.1568, 0.3614, 0.6193], ["Sc", 0.1198, 0.103, 0.7146], ["B", 0.3717, 0.3523, 0.8981], ["B", 0.6901, 0.6316, 0.6328], ["O", 0.0024, 0.0091, 0.6767], ["O", 0.5058, 0.8218, 0.9241], ["Sc", 0.14, 0.942, 0.9362], ["Sc", 0.2203, 0.8109, 0.7742], ["B", 0.3134, 0.2811, 0.6806], ["O", 0.8875, 0.3247, 0.7245], ["B", 0.338, 0.4135, 0.952], ["O", 0.9116, 0.2703, 0.8884], ["O", 0.3665, 0.6195, 0.7599], ["O", 0.0335, 0.7949, 0.7698], ["O", 0.6542, 0.3035, 0.9655]]}, "structure_after_r2scan": {"lattice_angstrom": [[9.228, 5.328, 0.0], [-9.228, 5.328, 0.0], [0.0, 0.0, 46.824]], "sites_fractional": [["Si", 0.9957, 0.498, 0.5856], ["Si", 0.1627, 0.8296, 0.5819], ["Si", 0.003, 0.9997, 0.5858], ["Si", 0.1663, 0.3376, 0.5848], ["Si", 0.3264, 0.6725, 0.5845], ["Si", 0.3347, 0.1613, 0.5874], ["Si", 0.5083, 0.5071, 0.5858], ["Si", 0.665, 0.8352, 0.5838], ["Si", 0.5063, 0.9964, 0.5862], ["Si", 0.6668, 0.3333, 0.5866], ["Si", 0.8315, 0.6662, 0.5833], ["Si", 0.8365, 0.1679, 0.5864], ["C", 0.1606, 0.663, 0.5701], ["C", 0.3364, 0.9975, 0.5725], ["C", 0.1701, 0.1689, 0.5732], ["C", 0.3368, 0.5056, 0.5741], ["C", 0.4981, 0.8317, 0.5708], ["C", 0.499, 0.3335, 0.5737], ["C", 0.6675, 0.6703, 0.5706], ["C", 0.8355, 0.0008, 0.5725], ["C", 0.6681, 0.1669, 0.5731], ["C", 0.8303, 0.4987, 0.5716], ["C", 0.9987, 0.8336, 0.5711], ["C", 0.9998, 0.3333, 0.5714], ["Si", 0.1652, 0.6653, 0.5307], ["Si", 0.335, 0.0001, 0.5318], ["Si", 0.1674, 0.1671, 0.5322], ["Si", 0.3344, 0.5014, 0.5321], ["Si", 0.4993, 0.8331, 0.5311], ["Si", 0.4996, 0.3332, 0.5324], ["Si", 0.6665, 0.6672, 0.5309], ["Si", 0.8341, 0.0005, 0.5318], ["Si", 0.6669, 0.1667, 0.5322], ["Si", 0.8325, 0.4991, 0.5316], ["Si", 0.9993, 0.8333, 0.531], ["Si", 0.9993, 0.3329, 0.5316], ["C", 0.1667, 0.5, 0.5182], ["C", 0.3333, 0.8333, 0.5182], ["C", 0.1667, 1.0, 0.5182], ["C", 0.3333, 0.3333, 0.5182], ["C", 0.5, 0.6667, 0.5182], ["C", 0.5, 0.1667, 0.5182], ["C", 0.6667, 0.5, 0.5182], ["C", 0.8333, 0.8333, 0.5182], ["C", 0.6667, 1.0, 0.5182], ["C", 0.8333, 0.3333, 0.5182], ["C", 0.0, 0.6667, 0.5182], ["C", 0.0, 0.1667, 0.5182], ["Si", 0.1667, 0.5, 0.4777], ["Si", 0.3333, 0.8333, 0.4777], ["Si", 0.1667, 1.0, 0.4777], ["Si", 0.3333, 0.3333, 0.4777], ["Si", 0.5, 0.6667, 0.4777], ["Si", 0.5, 0.1667, 0.4777], ["Si", 0.6667, 0.5, 0.4777], ["Si", 0.8333, 0.8333, 0.4777], ["Si", 0.6667, 1.0, 0.4777], ["Si", 0.8333, 0.3333, 0.4777], ["Si", 0.0, 0.6667, 0.4777], ["Si", 0.0, 0.1667, 0.4777], ["C", 0.1667, 0.6667, 0.4642], ["C", 0.3333, 0.0, 0.4642], ["C", 0.1667, 0.1667, 0.4642], ["C", 0.3333, 0.5, 0.4642], ["C", 0.5, 0.8333, 0.4642], ["C", 0.5, 0.3333, 0.4642], ["C", 0.6667, 0.6667, 0.4642], ["C", 0.8333, 0.0, 0.4642], ["C", 0.6667, 0.1667, 0.4642], ["C", 0.8333, 0.5, 0.4642], ["C", 0.0, 0.8333, 0.4642], ["C", 0.0, 0.3333, 0.4642], ["Si", 0.1667, 0.6667, 0.4239], ["Si", 0.3333, 0.0, 0.4239], ["Si", 0.1667, 0.1667, 0.4239], ["Si", 0.3333, 0.5, 0.4239], ["Si", 0.5, 0.8333, 0.4239], ["Si", 0.5, 0.3333, 0.4239], ["Si", 0.6667, 0.6667, 0.4239], ["Si", 0.8333, 0.0, 0.4239], ["Si", 0.6667, 0.1667, 0.4239], ["Si", 0.8333, 0.5, 0.4239], ["Si", 0.0, 0.8333, 0.4239], ["Si", 0.0, 0.3333, 0.4239], ["C", 1.0, 0.5, 0.4106], ["C", 0.1667, 0.8333, 0.4106], ["C", 0.0, 0.0, 0.4106], ["C", 0.1667, 0.3333, 0.4106], ["C", 0.3333, 0.6667, 0.4106], ["C", 0.3333, 0.1667, 0.4106], ["C", 0.5, 0.5, 0.4106], ["C", 0.6667, 0.8333, 0.4106], ["C", 0.5, 1.0, 0.4106], ["C", 0.6667, 0.3333, 0.4106], ["C", 0.8333, 0.6667, 0.4106], ["C", 0.8333, 0.1667, 0.4106], ["Si", 1.0, 0.5, 0.3702], ["Si", 0.1667, 0.8333, 0.3702], ["Si", 0.0, 0.0, 0.3702], ["Si", 0.1667, 0.3333, 0.3702], ["Si", 0.3333, 0.6667, 0.3702], ["Si", 0.3333, 0.1667, 0.3702], ["Si", 0.5, 0.5, 0.3702], ["Si", 0.6667, 0.8333, 0.3702], ["Si", 0.5, 1.0, 0.3702], ["Si", 0.6667, 0.3333, 0.3702], ["Si", 0.8333, 0.6667, 0.3702], ["Si", 0.8333, 0.1667, 0.3702], ["C", 0.1667, 0.6667, 0.3567], ["C", 0.3333, 0.0, 0.3567], ["C", 0.1667, 0.1667, 0.3567], ["C", 0.3333, 0.5, 0.3567], ["C", 0.5, 0.8333, 0.3567], ["C", 0.5, 0.3333, 0.3567], ["C", 0.6667, 0.6667, 0.3567], ["C", 0.8333, 0.0, 0.3567], ["C", 0.6667, 0.1667, 0.3567], ["C", 0.8333, 0.5, 0.3567], ["C", 0.0, 0.8333, 0.3567], ["C", 0.0, 0.3333, 0.3567], ["H", 0.1667, 0.6667, 0.3338], ["H", 0.3333, 0.0, 0.3338], ["H", 0.1667, 0.1667, 0.3338], ["H", 0.3333, 0.5, 0.3338], ["H", 0.5, 0.8333, 0.3338], ["H", 0.5, 0.3333, 0.3338], ["H", 0.6667, 0.6667, 0.3338], ["H", 0.8333, 0.0, 0.3338], ["H", 0.6667, 0.1667, 0.3338], ["H", 0.8333, 0.5, 0.3338], ["H", 0.0, 0.8333, 0.3338], ["H", 0.0, 0.3333, 0.3338], ["Si", 0.9974, 0.5051, 0.9986], ["Si", 0.1689, 0.8336, 0.0009], ["Si", 0.997, 0.9978, 0.0016], ["Si", 0.1728, 0.3383, 0.0003], ["Si", 0.3394, 0.6711, 0.0001], ["Si", 0.3236, 0.1569, 0.9971], ["Si", 0.496, 0.4944, 0.0005], ["Si", 0.6607, 0.8301, 0.0003], ["Si", 0.5026, 0.0057, 0.0008], ["Si", 0.6643, 0.3282, 0.0004], ["Si", 0.8335, 0.6634, 0.0005], ["Si", 0.839, 0.1637, 0.0001], ["C", 0.1681, 0.6653, 0.0128], ["C", 0.3342, 0.0005, 0.0137], ["C", 0.1642, 0.1667, 0.0131], ["C", 0.3353, 0.5028, 0.0143], ["C", 0.5004, 0.8376, 0.0142], ["C", 0.4954, 0.327, 0.0123], ["C", 0.665, 0.6638, 0.0122], ["C", 0.83, 0.9952, 0.0139], ["C", 0.673, 0.1669, 0.0136], ["C", 0.8299, 0.4963, 0.0138], ["C", 0.9995, 0.8327, 0.0138], ["C", 0.0026, 0.3372, 0.0113], ["Si", 0.1671, 0.6661, 0.0534], ["Si", 0.3336, 0.0005, 0.0536], ["Si", 0.1669, 0.1668, 0.0535], ["Si", 0.3335, 0.5006, 0.054], ["Si", 0.4997, 0.8344, 0.054], ["Si", 0.4985, 0.3314, 0.0531], ["Si", 0.6663, 0.6658, 0.0534], ["Si", 0.8321, 0.9988, 0.054], ["Si", 0.6683, 0.1666, 0.0538], ["Si", 0.8325, 0.4989, 0.0538], ["Si", 0.9999, 0.8334, 0.0539], ["Si", 0.0005, 0.3346, 0.0531], ["C", 0.1667, 0.5, 0.0671], ["C", 0.3333, 0.8333, 0.0671], ["C", 0.1667, 1.0, 0.0671], ["C", 0.3333, 0.3333, 0.0671], ["C", 0.5, 0.6667, 0.0671], ["C", 0.5, 0.1667, 0.0671], ["C", 0.6667, 0.5, 0.0671], ["C", 0.8333, 0.8333, 0.0671], ["C", 0.6667, 1.0, 0.0671], ["C", 0.8333, 0.3333, 0.0671], ["C", 0.0, 0.6667, 0.0671], ["C", 0.0, 0.1667, 0.0671], ["Si", 0.1667, 0.5, 0.1075], ["Si", 0.3333, 0.8333, 0.1075], ["Si", 0.1667, 1.0, 0.1075], ["Si", 0.3333, 0.3333, 0.1075], ["Si", 0.5, 0.6667, 0.1075], ["Si", 0.5, 0.1667, 0.1075], ["Si", 0.6667, 0.5, 0.1075], ["Si", 0.8333, 0.8333, 0.1075], ["Si", 0.6667, 1.0, 0.1075], ["Si", 0.8333, 0.3333, 0.1075], ["Si", 0.0, 0.6667, 0.1075], ["Si", 0.0, 0.1667, 0.1075], ["C", 0.1667, 0.6667, 0.121], ["C", 0.3333, 0.0, 0.121], ["C", 0.1667, 0.1667, 0.121], ["C", 0.3333, 0.5, 0.121], ["C", 0.5, 0.8333, 0.121], ["C", 0.5, 0.3333, 0.121], ["C", 0.6667, 0.6667, 0.121], ["C", 0.8333, 0.0, 0.121], ["C", 0.6667, 0.1667, 0.121], ["C", 0.8333, 0.5, 0.121], ["C", 0.0, 0.8333, 0.121], ["C", 0.0, 0.3333, 0.121], ["Si", 0.1667, 0.6667, 0.1613], ["Si", 0.3333, 0.0, 0.1613], ["Si", 0.1667, 0.1667, 0.1613], ["Si", 0.3333, 0.5, 0.1613], ["Si", 0.5, 0.8333, 0.1613], ["Si", 0.5, 0.3333, 0.1613], ["Si", 0.6667, 0.6667, 0.1613], ["Si", 0.8333, 0.0, 0.1613], ["Si", 0.6667, 0.1667, 0.1613], ["Si", 0.8333, 0.5, 0.1613], ["Si", 0.0, 0.8333, 0.1613], ["Si", 0.0, 0.3333, 0.1613], ["C", 1.0, 0.5, 0.1746], ["C", 0.1667, 0.8333, 0.1746], ["C", 0.0, 0.0, 0.1746], ["C", 0.1667, 0.3333, 0.1746], ["C", 0.3333, 0.6667, 0.1746], ["C", 0.3333, 0.1667, 0.1746], ["C", 0.5, 0.5, 0.1746], ["C", 0.6667, 0.8333, 0.1746], ["C", 0.5, 1.0, 0.1746], ["C", 0.6667, 0.3333, 0.1746], ["C", 0.8333, 0.6667, 0.1746], ["C", 0.8333, 0.1667, 0.1746], ["Si", 1.0, 0.5, 0.2151], ["Si", 0.1667, 0.8333, 0.2151], ["Si", 0.0, 0.0, 0.2151], ["Si", 0.1667, 0.3333, 0.2151], ["Si", 0.3333, 0.6667, 0.2151], ["Si", 0.3333, 0.1667, 0.2151], ["Si", 0.5, 0.5, 0.2151], ["Si", 0.6667, 0.8333, 0.2151], ["Si", 0.5, 1.0, 0.2151], ["Si", 0.6667, 0.3333, 0.2151], ["Si", 0.8333, 0.6667, 0.2151], ["Si", 0.8333, 0.1667, 0.2151], ["C", 0.1667, 0.6667, 0.2286], ["C", 0.3333, 0.0, 0.2286], ["C", 0.1667, 0.1667, 0.2286], ["C", 0.3333, 0.5, 0.2286], ["C", 0.5, 0.8333, 0.2286], ["C", 0.5, 0.3333, 0.2286], ["C", 0.6667, 0.6667, 0.2286], ["C", 0.8333, 0.0, 0.2286], ["C", 0.6667, 0.1667, 0.2286], ["C", 0.8333, 0.5, 0.2286], ["C", 0.0, 0.8333, 0.2286], ["C", 0.0, 0.3333, 0.2286], ["H", 0.1667, 0.6667, 0.2514], ["H", 0.3333, 0.0, 0.2514], ["H", 0.1667, 0.1667, 0.2514], ["H", 0.3333, 0.5, 0.2514], ["H", 0.5, 0.8333, 0.2514], ["H", 0.5, 0.3333, 0.2514], ["H", 0.6667, 0.6667, 0.2514], ["H", 0.8333, 0.0, 0.2514], ["H", 0.6667, 0.1667, 0.2514], ["H", 0.8333, 0.5, 0.2514], ["H", 0.0, 0.8333, 0.2514], ["H", 0.0, 0.3333, 0.2514], ["Sc", 0.9182, 0.6889, 0.8859], ["O", 0.2499, 0.3054, 0.7045], ["O", 0.6596, 0.2354, 0.6748], ["Sc", 0.3601, 0.1128, 0.7789], ["B", 0.4524, 0.6959, 0.7386], ["B", 0.648, 0.487, 0.7214], ["Sc", 0.1287, 0.3298, 0.9029], ["O", 0.6995, 0.6712, 0.6599], ["O", 0.2819, 0.6558, 0.8045], ["O", 0.4859, 0.097, 0.7484], ["Sc", 0.499, 0.5949, 0.6768], ["O", 0.6394, 0.3505, 0.8441], ["O", 0.9908, 0.6906, 0.9259], ["O", 0.5792, 0.5164, 0.8219], ["Sc", 0.1499, 0.9592, 0.6529], ["O", 0.1627, 0.832, 0.9668], ["O", 0.2896, 0.503, 0.6612], ["Sc", 0.3828, 0.8411, 0.8277], ["O", 0.3067, 0.7057, 0.6188], ["O", 0.8928, 0.5145, 0.6774], ["B", 0.6885, 0.9175, 0.7273], ["Sc", 0.8487, 0.3577, 0.6491], ["O", 0.859, 0.456, 0.8894], ["B", 0.3419, 0.5876, 0.789], ["O", 0.2635, 0.3029, 0.8788], ["O", 0.5096, 0.8047, 0.6601], ["B", 0.5786, 0.1706, 0.9515], ["B", 0.238, 0.8599, 0.8808], ["O", 0.5029, 0.3598, 0.8965], ["O", 0.1777, 0.0252, 0.7543], ["B", 0.711, 0.0368, 0.8286], ["O", 0.3146, 0.9232, 0.7983], ["O", 0.64, 0.3746, 0.7313], ["B", 0.0581, 0.8821, 0.7511], ["O", 0.5247, 0.9738, 0.6214], ["B", 0.5055, 0.7755, 0.9513], ["O", 0.6568, 0.6036, 0.7131], ["O", 0.2879, 0.8568, 0.6563], ["O", 0.4185, 0.2975, 0.7954], ["O", 0.3313, 0.4027, 0.9229], ["O", 0.216, 0.2551, 0.6549], ["Sc", 0.3537, 0.789, 0.6897], ["Sc", 0.5027, 0.2352, 0.6527], ["O", 0.1114, 0.7884, 0.8674], ["O", 0.2924, 0.1293, 0.963], ["O", 0.9846, 0.4928, 0.6196], ["O", 0.1549, 0.8176, 0.6172], ["B", 0.9206, 0.0025, 0.9023], ["O", 0.0177, 0.9999, 0.6207], ["O", 0.015, 0.1892, 0.7305], ["O", 0.5933, 0.9432, 0.8175], ["O", 0.9668, 0.875, 0.7299], ["O", 0.8495, 0.6568, 0.966], ["B", 0.5564, 0.8708, 0.6343], ["B", 0.2292, 0.3831, 0.6451], ["O", 0.1352, 0.6167, 0.6942], ["B", 0.9418, 0.0924, 0.9523], ["O", 0.1018, 0.4951, 0.8957], ["O", 0.3739, 0.493, 0.7999], ["O", 0.9834, 0.2926, 0.6708], ["B", 0.9598, 0.4149, 0.8891], ["B", 0.0205, 0.6329, 0.6834], ["Sc", 0.9815, 0.1344, 0.6474], ["O", 0.7506, 0.0647, 0.7361], ["O", 0.4598, 0.3775, 0.6738], ["B", 0.4298, 0.9787, 0.731], ["O", 0.8292, 0.1283, 0.8397], ["B", 0.8058, 0.1276, 0.8744], ["O", 0.7293, 0.8809, 0.7037], ["B", 0.8883, 0.1862, 0.7314], ["B", 0.948, 0.6273, 0.9516], ["O", 0.6374, 0.8244, 0.9656], ["B", 0.4612, 0.4313, 0.8058], ["Sc", 0.1094, 0.3991, 0.7015], ["O", 0.2028, 0.3535, 0.965], ["O", 0.5717, 0.1661, 0.9229], ["Sc", 0.4938, 0.9664, 0.9051], ["O", 0.6648, 0.329, 0.6218], ["O", 0.8459, 0.1699, 0.6214], ["O", 0.6634, 0.1043, 0.878], ["O", 0.4996, 0.9917, 0.7058], ["O", 0.5181, 0.0358, 0.9657], ["O", 0.3105, 0.8452, 0.7355], ["O", 0.5489, 0.5369, 0.621], ["B", 0.2531, 0.7869, 0.631], ["O", 0.6482, 0.8374, 0.6189], ["O", 0.4686, 0.4762, 0.9656], ["Sc", 0.6461, 0.3045, 0.8842], ["O", 0.0332, 0.7701, 0.6794], ["O", 0.9855, 0.004, 0.9655], ["O", 0.9663, 0.9072, 0.9045], ["O", 0.3398, 0.1377, 0.622], ["O", 0.2938, 0.1219, 0.6826], ["O", 0.8144, 0.6671, 0.6181], ["Sc", 0.6674, 0.2094, 0.7159], ["Sc", 0.8524, 0.7946, 0.6927], ["O", 0.5779, 0.8196, 0.7455], ["O", 0.758, 0.6012, 0.8582], ["O", 0.8688, 0.152, 0.9649], ["O", 0.9862, 0.5304, 0.964], ["O", 0.365, 0.8722, 0.8681], ["O", 0.8298, 0.011, 0.8834], ["O", 0.374, 0.6884, 0.9655], ["O", 0.4107, 0.6488, 0.7112], ["O", 0.2742, 0.9345, 0.9064], ["O", 0.9813, 0.1218, 0.9236], ["B", 0.6618, 0.4879, 0.8416], ["O", 0.1558, 0.3553, 0.6195], ["Sc", 0.1211, 0.0911, 0.7154], ["B", 0.377, 0.3534, 0.8974], ["B", 0.6893, 0.6271, 0.6326], ["O", 0.0021, 0.0001, 0.677], ["O", 0.507, 0.8141, 0.924], ["Sc", 0.1405, 0.9422, 0.9371], ["Sc", 0.2127, 0.7509, 0.7719], ["B", 0.3103, 0.2707, 0.6804], ["O", 0.8882, 0.3114, 0.7252], ["B", 0.3389, 0.41, 0.9521], ["O", 0.9233, 0.268, 0.8833], ["O", 0.3486, 0.62, 0.7596], ["O", 0.0435, 0.7675, 0.7661], ["O", 0.6514, 0.3014, 0.9656]]}, "definitions": "The barrier for holes is the channel's valence edge less the insulator's, and that for electrons is the insulator's conduction edge less the channel's. By our own rule, the glass's valence edge passes over one filled level for every 20 anions, which in oxides usually puts it 0.2 to 0.7 eV under the highest, and with nitrogen can put it further. Its conduction edge passes over up to as many empty levels that are spread over fewer than ten atoms.", "run_times": ["r²SCAN and HSE06 on the channel's crystal (8 atoms): 8 s on 16 vCPUs (Intel Xeon).", "melt, quench and vibrations of the glass with PET-MAD, 6 runs (120 atoms): 2,357 to 3,299 s each on 4 vCPUs (AMD EPYC).", "r²SCAN relaxation of the glass in the DFT code, 6 runs (120 atoms): 150 to 556 s each on 16 vCPUs (AMD EPYC).", "levels of the glass in the DFT code, once with HSE06 and twice with dielectric-dependent PBE0, 6 runs (120 atoms): 279 to 596 s each on 16 vCPUs (AMD EPYC, Intel Xeon).", "melt and quench of the insulator on the channel with PET-MAD, 10 runs (290 atoms): 1,171 to 2,320 s each on 16 vCPUs (AMD EPYC, Intel Xeon).", "r²SCAN relaxation of the stack in the DFT code, 10 runs (386 atoms): 237 to 563 s each on 16 vCPUs (AMD EPYC, Intel Xeon)."]}